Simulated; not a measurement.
{"formula": "Ca2Ru3O8", "space_group": "C2/m", "property": "spontaneous polarisation and its reversal", "method": {"name": "the symmetry of the structure as r²SCAN relaxed it, within 0.03 Å", "program": "dft", "known_error": "A shallow polar well can be lost in this method, as that of SbSI, a real ferroelectric, was in our tests."}, "notes": ["The remaining notes are on the crystal's structure and ground state.", "r²SCAN can choose the wrong magnetic order, or give one to a crystal that really has none."], "caution": "The crystal's structure or ground state is in some doubt; see the notes after the results.", "structure": {"cell": {"a": 11.111, "b": 6.292, "c": 5.068, "beta": 110.22}, "sites": [["Ca", "4i", 0.2776, 0, 0.8402], ["Ru", "2a", 0, 0, 0], ["Ru", "4h", 0, 0.258, 0.5], ["O", "4i", 0.0982, 0, 0.4168], ["O", "4i", 0.4013, 0, 0.5588], ["O", "8j", 0.1086, 0.2183, 0.9]], "relaxed_in": "r²SCAN", "starting_structure": "a calculated one from the Open Quantum Materials Database"}, "values": {"spontaneous_polarisation_μC_per_cm2": 0}, "ground_state": {"method": "r²SCAN", "program": "dft", "energy_above_hull_meV_per_atom": 35, "magnetic_order": "antiferromagnetic"}, "notes_on_the_results": {"notes": ["The polar starting structure relaxes into one that isn't polar, and so has nothing to reverse.", "The remaining notes are on the crystal's structure and ground state.", "The crystal's relaxation began in space group P1 with 13 atoms in the primitive cell, and ended within 0.03 Å of the higher symmetry of space group C2/m.", "Without a U, the gap in r²SCAN of a compound with moments on an open d shell can be several times too narrow.", "The ground state leaves out spin–orbit coupling, which is strong on Ru, and can change or remove the moments, and with them the order and any gap."]}}